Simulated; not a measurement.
{"formula": "Sc2Ta4Sn3C3", "space_group": "C2/c", "property": "electric field gradients and quadrupole couplings", "method": {"name": "r²SCAN", "program": "dft", "known_error": "In our tests on 74 crystals, 83 quadrupole couplings of various elements lay typically 10% from the measured ones, and within 25% four times in five, though small ones can be far off."}, "notes": ["The gradients are for atoms at rest. Vzz is the tensor's principal value of largest size. A coupling is the size of eQVzz/h, for the isotope's tabulated quadrupole moment Q (Stone, IAEA, INDC(NDS)-0833, 2021). A site's number counts its element's sites in the structure's order.", "Spin–orbit coupling is left out, which can move the gradients at and beside Ta and Sn. In our tests it moved some heavy elements' by next to nothing, and Bi's in Bi₂Se₃ by over half."], "caution": "Some of these results are doubtful; see the notes after them.", "values": {"sites": {"Sc": {"Vzz_1e21_V_per_m2": -0.96, "asymmetry": 0.87, "Vzz_axis": "at 73° to its shortest bond (to C)", "isotope": "45Sc", "quadrupole_coupling_size_MHz": 5.09, "highest_NQR_line_MHz": 1.0}, "Ta1": {"Vzz_1e21_V_per_m2": 9.7, "asymmetry": 0.6, "isotope": "181Ta", "quadrupole_coupling_size_MHz": 744, "highest_NQR_line_MHz": 153}, "Ta2": {"Vzz_1e21_V_per_m2": 9.66, "asymmetry": 0.64, "isotope": "181Ta", "quadrupole_coupling_size_MHz": 740, "highest_NQR_line_MHz": 152}, "Sn1": {"Vzz_1e21_V_per_m2": -26.1, "asymmetry": 0.08}, "Sn2": {"Vzz_1e21_V_per_m2": -25.3, "asymmetry": 0.1}, "C1": {"Vzz_1e21_V_per_m2": 0.77, "asymmetry": 0.25}, "C2": {"Vzz_1e21_V_per_m2": -0.55, "asymmetry": 0.67}}}, "structure": {"cell": {"a": 9.74, "b": 5.624, "c": 14.503, "beta": 103.06}, "sites": [["Sc", "8f", 0.0483, 0.0797, 0.9082], ["Ta", "8f", 0.1101, 0.4074, 0.0805], ["Ta", "8f", 0.2277, 0.4207, 0.4195], ["Sn", "4e", 0, 0.5647, 0.25], ["Sn", "8f", 0.1763, 0.0918, 0.252], ["C", "4c", 0.25, 0.25, 0], ["C", "8f", 0.086, 0.2573, 0.5]], "relaxed_in": "r²SCAN", "starting_structure": "a calculated one from the Open Quantum Materials Database"}, "ground_state": {"method": "r²SCAN", "program": "dft", "energy_above_hull_meV_per_atom": 60, "magnetic_order": "none"}, "notes_on_the_results": {"notes": ["At Ta1, Ta2, Sn1, Sn2, C1 and C2, a coarser mesh of k-points may change the gradient by up to a quarter, or by 0.04 × 10²¹ V/m² where it is small.", "Where the asymmetry is near 1, Vzz's sign and axis say little."]}, "run_times": {"this_property": ["r²SCAN single point with electric field gradients, 2 runs (24 atoms): 32 s (243 k-points) and 62 s (540 k-points) on 16 vCPUs (Intel Xeon)."]}}